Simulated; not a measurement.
{"material": "amorphous SiO₂/largely crystalline HfO₂ with an oxide layer of 75% Nd and 25% In", "family": "dipole layers between amorphous silica and largely crystalline hafnia", "design": {"dopant": "In", "codopant": "Nd", "share": 75}, "added_cations_1e14_per_cm2": {"In": 1.81, "Nd": 5.44}, "method": "Learned potentials made this structure. NEP89 quenched the two films, and PET-MAD relaxed them, and then, with every mass set to 25 u, melted the middle of the stack at 5000 K, held it at 3200 K for 4.5 ps, cooled it to 1400 K in 9 ps and then to 100 K, and relaxed it. r²SCAN in our DFT code at 500 eV (PAW, Γ point, dipole correction) then relaxed it for up to 12 steps, towards 0.12 eV/Å. Atoms tagged 0 stayed where the potentials put them, and those tagged 2 moved as one body. The undoped stacks' and crystalline oxides' values were calculated beforehand in our DFT code, with the same PAW files. A threshold shift is the vacuum step of a blank, which is the same stack with a layer of HfO₂, less this stack's. The learned potential is poor for open 4f shells, so it melted La in place of Nd, and only the DFT relaxation tells the two apart. There Nd is trivalent, with its 4f electrons held in the core, so their levels are left out of the gap.", "check_against_measurements": "This method missed its check: for six elements, differences between mean shifts were 0.32 V off, where 0.25 was allowed and predicting no change gives 0.44. That supports a large change's direction, and not its size. The other quantities are unchecked. No measured shift was compared for In. No measured shift was compared for Nd.", "limits": "There is no silicon channel, gate metal or fixed charge, and the layer was put at the interface by hand. The potentials have no explicit long-range electrostatics. PET-MAD's energies favour large dipoles more than r²SCAN's do, so it probably exaggerates differences between layers. The slab's free faces can set its gap. The melt's height is fixed by an assumed volume for each oxide, which the added thickness mostly repeats.", "note": "This is one small glass. Its step scatters from glass to glass by 0.6 to 1.2 V, depending on the layer, so only the mean of many is a prediction. A state's shares are as our DFT code divides it among the atoms, and another division would give other shares.", "caution": "Some of these results are doubtful; see the notes after them.", "zero_of_the_shifts": "The blank only adds HfO₂ to HfO₂, which should shift nothing, yet its vacuum step lies 0.26 ± 0.05 V from that of the stack with no layer, for an unknown cause. So the zero of these shifts is unsure by about that much, and those from the blank were mostly more negative than the measured ones.", "threshold_shift_of_all_cells_V": {"mean": -0.506, "standard_error": 0.07, "cells": 128, "mean_from_the_stack_with_no_layer": -0.242}, "r2SCAN": {"vacuum_step_hafnia_less_silica_eV": -0.932, "slab_gap_eV": 3.635, "highest_filled_state_shares": {"O": 0.94, "Si": 0.01, "Hf": 0.0, "Nd": 0.03, "In": 0.01}, "lowest_empty_state_shares": {"O": 0.55, "Si": 0.05, "Hf": 0.03, "Nd": 0.06, "In": 0.31}, "threshold_shift_V": -0.617, "largest_force_left_eV_per_angstrom": 0.352, "dopants": {"In": {"effective_coordination_number": 4.68, "oxygen_bond_angstrom": 2.124, "share_of_its_oxygens_on_Si": 0.7, "share_of_its_oxygens_on_Hf": 0.2}, "Nd": {"effective_coordination_number": 5.3, "oxygen_bond_angstrom": 2.396, "share_of_its_oxygens_on_Si": 0.57, "share_of_its_oxygens_on_Hf": 0.47}}, "Si_O_Si_bridges": 40, "oxygens_on_one_Si": 16, "O_O_bonds": 0}, "structure_from_the_learned_potentials": {"cell_angstrom": [10.5, 10.5, 30.0], "elements": "O O Si O O O O O O O Si O O O Si Si O O Si Si O O Si Si O O Si O Si Si O Si Si Si Si Si O Si Si O Si O Si O O O O O Si O O O O O O Si O O O O O O O Si O O Si O O O O O Hf O O Hf O O O O O Hf Hf Hf O Hf O O O O Hf O O O Hf O O Hf Hf O O O O O O O Hf O O O Hf Hf Hf O O O O O O O O Hf O O O Hf Hf Hf O Hf O Hf O O Hf O O O O Hf Hf Hf O O O O O O O O Nd Nd Nd In Nd Nd O In O O O Nd O O", "tags": "01011101001011010000100101111100011100000000010100001111011111011111100021121221221111222221221111221121121221112112212122112112122221121122122111111111111111111111", "positions_angstrom": [[8.918, 8.432, 8.647], [9.998, 9.83, 13.36], [9.775, 1.052, 7.414], [6.604, 9.164, 9.813], [4.94, 7.85, 14.983], [10.383, 5.345, 18.959], [4.837, 8.443, 8.245], [9.725, 5.257, 11.281], [6.283, 1.078, 8.861], [0.777, 1.049, 6.826], [5.283, 8.888, 13.814], [5.702, 6.305, 5.817], [0.806, 0.219, 11.234], [4.831, 6.706, 10.232], [7.134, 6.383, 6.689], [0.589, 9.336, 12.323], [3.78, 4.45, 5.562], [2.109, 9.531, 5.701], [1.842, 8.138, 6.543], [5.511, 2.351, 8.216], [4.42, 10.325, 14.067], [2.535, 3.349, 7.516], [4.111, 5.93, 6.213], [6.147, 4.107, 12.536], [6.579, 3.515, 7.993], [8.706, 10.024, 10.921], [0.306, 1.439, 10.282], [4.715, 3.535, 11.885], [9.3, 6.118, 14.735], [8.175, 8.796, 10.051], [4.159, 5.885, 7.837], [8.142, 3.76, 7.715], [2.794, 3.078, 9.085], [8.918, 3.926, 10.818], [3.196, 4.224, 11.789], [9.384, 6.791, 11.8], [8.94, 2.442, 7.114], [2.239, 0.499, 6.4], [9.228, 8.556, 7.057], [8.087, 7.658, 6.287], [5.133, 6.892, 8.68], [8.111, 5.044, 6.69], [3.501, 2.99, 6.251], [4.367, 2.756, 9.284], [4.866, 2.257, 6.741], [9.894, 2.577, 11.082], [2.849, 6.98, 5.894], [8.205, 7.396, 10.874], [3.508, 9.333, 8.575], [3.264, 0.193, 7.681], [6.653, 6.576, 8.231], [2.259, 8.384, 8.112], [2.136, 9.354, 12.775], [3.419, 5.792, 12.231], [2.24, 3.235, 12.684], [8.932, 1.273, 15.923], [0.204, 7.961, 6.599], [2.658, 4.254, 10.225], [5.762, 0.611, 11.536], [4.896, 8.162, 12.396], [6.801, 9.402, 14.076], [7.362, 1.725, 15.711], [8.663, 4.085, 9.226], [5.769, 0.015, 10.056], [4.072, 10.067, 9.952], [8.92, 10.142, 16.123], [4.787, 6.628, 11.848], [1.768, 1.958, 9.703], [7.522, 3.642, 11.67], [9.102, 10.183, 6.804], [2.8, 1.732, 5.469], [9.939, 0.973, 9.034], [10.384, 7.961, 24.105], [5.091, 7.834, 20.67], [9.678, 1.841, 14.588], [6.884, 2.714, 24.107], [1.66, 5.15, 20.919], [1.637, 4.007, 24.479], [3.384, 1.238, 22.717], [5.372, 6.18, 17.107], [10.382, 9.213, 22.521], [3.384, 2.712, 24.105], [5.285, 0.882, 18.704], [10.458, 3.934, 20.435], [1.445, 7.86, 20.239], [8.544, 6.399, 19.208], [8.634, 1.568, 24.531], [3.384, 6.489, 22.719], [6.885, 6.488, 22.719], [8.632, 9.257, 24.479], [8.634, 5.376, 23.006], [8.686, 10.44, 20.88], [10.385, 6.491, 22.715], [1.633, 1.566, 24.529], [10.441, 9.203, 20.453], [5.368, 9.83, 16.992], [8.752, 7.868, 20.556], [8.633, 1.008, 19.044], [3.384, 7.962, 24.106], [5.133, 1.566, 24.531], [10.248, 10.154, 18.687], [3.518, 7.631, 18.804], [10.383, 1.24, 22.718], [3.425, 10.426, 18.782], [1.64, 10.302, 20.931], [5.134, 6.816, 24.531], [5.115, 6.332, 19.121], [6.883, 9.212, 22.522], [10.383, 3.963, 22.525], [5.172, 10.357, 20.768], [6.832, 8.921, 20.443], [10.395, 8.754, 16.682], [6.885, 7.961, 24.106], [1.53, 9.908, 16.4], [1.57, 2.814, 19.799], [5.13, 4.007, 24.48], [8.63, 4.008, 24.481], [3.345, 5.037, 18.876], [6.884, 1.239, 22.719], [6.969, 2.224, 18.776], [8.636, 6.816, 24.531], [5.134, 0.126, 23.006], [6.793, 7.518, 18.892], [8.929, 2.608, 20.261], [3.384, 3.962, 22.521], [3.312, 3.745, 20.411], [6.876, 3.611, 20.301], [1.632, 0.126, 23.004], [5.192, 4.997, 20.801], [5.134, 5.376, 23.007], [5.133, 9.256, 24.479], [8.632, 0.127, 23.006], [6.883, 3.961, 22.523], [1.356, 7.325, 17.304], [3.381, 9.127, 20.349], [1.632, 9.257, 24.477], [4.849, 2.527, 20.036], [8.587, 5.058, 20.888], [3.384, 9.211, 22.522], [10.384, 2.712, 24.107], [1.75, 6.365, 18.963], [1.633, 5.377, 23.007], [1.632, 6.816, 24.531], [6.998, 4.944, 18.827], [7.977, 5.805, 15.677], [4.804, 2.059, 17.069], [8.754, 6.558, 13.258], [0.15, 7.846, 11.721], [9.521, 1.879, 17.336], [6.212, 3.629, 14.06], [8.186, 0.497, 12.872], [7.014, 8.005, 16.378], [3.291, 0.658, 12.126], [0.824, 3.206, 14.361], [1.658, 1.395, 17.626], [6.391, 4.146, 16.351], [9.108, 7.668, 17.804], [5.512, 0.821, 15.56], [6.027, 5.734, 12.379], [10.328, 4.911, 14.611], [9.947, 7.514, 15.255], [3.348, 8.536, 16.583], [1.953, 2.498, 15.836], [7.047, 10.218, 18.884]]}, "structure_after_r2SCAN": {"cell_angstrom": [10.5, 10.5, 30.0], "elements": "O O Si O O O O O O O Si O O O Si Si O O Si Si O O Si Si O O Si O Si Si O Si Si Si Si Si O Si Si O Si O Si O O O O O Si O O O O O O Si O O O O O O O Si O O Si O O O O O Hf O O Hf O O O O O Hf Hf Hf O Hf O O O O Hf O O O Hf O O Hf Hf O O O O O O O Hf O O O Hf Hf Hf O O O O O O O O Hf O O O Hf Hf Hf O Hf O Hf O O Hf O O O O Hf Hf Hf O O O O O O O O Nd Nd Nd In Nd Nd O In O O O Nd O O", "tags": "01011101001011010000100101111100011100000000010100001111011111011111100021121221221111222221221111221121121221112112212122112112122221121122122111111111111111111111", "positions_angstrom": [[8.918, 8.432, 8.647], [10.229, 9.593, 13.319], [9.775, 1.052, 7.414], [6.606, 9.194, 9.856], [5.983, 8.099, 14.806], [11.249, 5.336, 18.504], [4.837, 8.443, 8.245], [9.781, 5.286, 11.222], [6.283, 1.078, 8.861], [0.777, 1.049, 6.826], [5.833, 9.124, 13.578], [5.702, 6.305, 5.817], [0.799, 0.271, 11.279], [4.973, 6.648, 10.249], [7.134, 6.383, 6.689], [0.776, 9.221, 12.193], [3.78, 4.45, 5.562], [2.109, 9.531, 5.701], [1.842, 8.138, 6.543], [5.511, 2.351, 8.216], [4.72, 10.309, 14.01], [2.535, 3.349, 7.516], [4.111, 5.93, 6.213], [6.305, 4.004, 12.473], [6.579, 3.515, 7.993], [8.772, 10.046, 10.865], [0.375, 1.43, 10.235], [4.934, 3.576, 11.694], [9.815, 6.169, 14.648], [8.18, 8.816, 10.062], [4.159, 5.885, 7.837], [8.142, 3.76, 7.715], [2.794, 3.078, 9.085], [9.023, 3.938, 10.783], [3.414, 4.237, 11.718], [9.486, 6.821, 11.74], [8.94, 2.442, 7.114], [2.239, 0.499, 6.4], [9.228, 8.556, 7.057], [8.087, 7.658, 6.287], [5.133, 6.892, 8.68], [8.111, 5.044, 6.69], [3.501, 2.99, 6.251], [4.367, 2.756, 9.284], [4.866, 2.257, 6.741], [10.01, 2.603, 11.036], [2.849, 6.98, 5.894], [8.235, 7.426, 10.917], [3.508, 9.333, 8.575], [3.264, 0.193, 7.681], [6.653, 6.576, 8.231], [2.259, 8.384, 8.112], [2.343, 9.224, 12.492], [3.65, 5.78, 12.257], [2.586, 3.18, 12.649], [9.804, 1.241, 15.605], [0.204, 7.961, 6.599], [2.7, 4.266, 10.225], [5.635, 0.704, 11.488], [5.256, 8.156, 12.365], [7.188, 10.013, 13.599], [8.324, 1.69, 15.091], [8.663, 4.085, 9.226], [5.74, 0.033, 10.058], [4.047, 10.056, 9.953], [9.722, 10.13, 15.996], [5.039, 6.613, 11.872], [1.808, 1.932, 9.66], [7.696, 3.571, 11.677], [9.102, 10.183, 6.804], [2.8, 1.732, 5.469], [9.939, 0.973, 9.034], [11.265, 7.966, 23.685], [6.026, 7.89, 20.276], [10.742, 1.642, 14.329], [7.765, 2.718, 23.688], [2.519, 5.159, 20.506], [2.518, 4.011, 24.06], [4.265, 1.242, 22.298], [5.964, 6.331, 16.786], [11.263, 9.217, 22.102], [4.265, 2.716, 23.686], [6.199, 0.985, 18.21], [11.342, 3.96, 20.014], [2.195, 7.8, 19.772], [9.415, 6.418, 18.817], [9.515, 1.572, 24.112], [4.265, 6.493, 22.3], [7.766, 6.492, 22.3], [9.514, 9.261, 24.06], [9.515, 5.38, 22.587], [9.502, 10.407, 20.463], [11.266, 6.495, 22.296], [2.514, 1.57, 24.11], [11.246, 9.133, 19.994], [6.281, 10.167, 16.519], [9.514, 7.807, 20.29], [9.513, 1.05, 18.684], [4.265, 7.966, 23.687], [6.015, 1.57, 24.111], [11.242, 10.395, 18.413], [4.355, 7.759, 18.486], [11.264, 1.244, 22.299], [4.312, 10.518, 18.323], [2.516, 10.248, 20.51], [6.016, 6.82, 24.112], [5.952, 6.434, 18.791], [7.764, 9.216, 22.103], [11.264, 3.967, 22.105], [6.044, 10.41, 20.34], [7.745, 8.967, 20.028], [11.369, 8.776, 16.358], [7.766, 7.965, 23.687], [2.406, 10.016, 16.065], [2.454, 2.821, 19.424], [6.011, 4.011, 24.06], [9.512, 4.012, 24.062], [4.219, 5.13, 18.509], [7.765, 1.243, 22.3], [7.859, 2.264, 18.422], [9.517, 6.82, 24.112], [6.015, 0.13, 22.587], [7.714, 7.58, 18.395], [9.816, 2.627, 19.904], [4.265, 3.966, 22.102], [4.179, 3.804, 20.008], [7.706, 3.651, 19.907], [2.514, 0.131, 22.584], [6.046, 5.049, 20.431], [6.015, 5.381, 22.588], [6.014, 9.26, 24.06], [9.514, 0.132, 22.587], [7.765, 3.965, 22.104], [2.389, 7.354, 16.748], [4.276, 9.248, 19.951], [2.513, 9.261, 24.058], [5.73, 2.616, 19.622], [9.458, 5.092, 20.438], [4.265, 9.215, 22.103], [11.265, 2.716, 23.688], [2.589, 6.402, 18.455], [2.514, 5.381, 22.588], [2.514, 6.82, 24.112], [7.758, 5.002, 18.435], [8.666, 5.998, 15.811], [5.756, 2.3, 16.683], [9.043, 6.658, 13.285], [0.284, 7.804, 11.491], [10.351, 1.943, 16.975], [6.346, 3.339, 13.955], [8.932, 0.76, 12.726], [7.908, 8.449, 16.142], [3.427, 0.65, 12.2], [1.469, 3.372, 14.478], [2.437, 1.395, 17.449], [6.896, 4.435, 16.138], [10.4, 7.943, 17.892], [6.247, 1.212, 14.957], [6.23, 5.648, 12.464], [10.639, 4.848, 14.333], [10.626, 7.494, 15.085], [4.309, 8.762, 16.334], [2.698, 2.928, 15.944], [7.937, 10.23, 18.423]]}, "notes_on_the_results": {"known_limit": "Where our DFT code holds a lanthanide's 4f shell in the core, it uses pslibrary's PAW files with an added f projector. That projector was set by agreement with VASP, so a repeat in VASP isn't wholly independent. "}, "run_times": ["melt and quench of 2 cells with the learned potential PET-MAD, 64 runs (164 atoms): 2,383 to 6,488 s each on 4 vCPUs (AMD EPYC, Intel Xeon).", "r²SCAN relaxation in our DFT code, 128 runs (164 atoms): 178 to 1,226 s each on 16 vCPUs (AMD EPYC, Intel Xeon).", "HSE06 single point in our DFT code, 4 runs (164 atoms): 500 to 1,017 s each on 16 vCPUs (AMD EPYC, Intel Xeon)."]}